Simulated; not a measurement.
{"formula": "BaPdTe", "space_group": "P6_3/mmc", "property": "infrared spectrum", "method": {"name": "r²SCAN+rVV10, from the harmonic vibrations at Γ and the Born charges, with the response to a field in r²SCAN", "program": "dft", "known_error": "In our tests of r²SCAN on 200 measured infrared and Raman lines of 41 crystals, half of the frequencies were within 1.6% and nine in ten within 7%, soft ones worst, but no intensity was compared with a measurement."}, "notes": ["By symmetry, the optical modes are 2E2g, seen in Raman spectra alone; 2A2u + 2E1u, seen in infrared spectra alone; and 2B1g + B2u + E2u, seen in neither.", "Only a few kinds of bond are examined in naming a mode's motion, so it may also stretch others.", "The lines are at their harmonic, transverse frequencies. Stability away from Γ wasn't calculated. Intensities are areas, averaged over directions and for a mole of the formula as it's written. A relative one has the largest as 100, and is null where symmetry forbids the line. Brackets give the direction of the field that is absorbed. Only the main shares of the kinetic energy are given.", "The values leave out spin–orbit coupling.", "The remaining notes are on the crystal's structure and ground state.", "Without spin–orbit coupling, a narrow gap in r²SCAN+rVV10 of a compound of Sb, Te, Hg or Tl can be too wide as well as too narrow."], "caution": "Some of these results are doubtful; see the notes after them.", "values": {"infrared_active_lines": 4, "strongest_line_cm-1": null}, "structure": {"cell": {"a": 4.705, "c": 9.022}, "sites": [["Ba", "2a", 0, 0, 0], ["Pd", "2c", "1/3", "2/3", 0.25], ["Te", "2d", "1/3", "2/3", 0.75]], "relaxed_in": "r²SCAN+rVV10", "starting_structure": "a calculated one from the Alexandria database"}, "ground_state": {"method": "r²SCAN+rVV10", "program": "dft", "energy_above_hull_meV_per_atom": 48, "magnetic_order": "none"}, "notes_on_the_results": {"notes": ["In r²SCAN+rVV10 the gap is only 0.26 eV, under the 0.3 eV that we ask of an infrared spectrum. So the spectrum's numbers are only as calculated, and none but the number of lines counts as a value.", "The second strongest line, at 87 cm⁻¹, is 86% as strong as the strongest, so a small error could make them change places.", "The Born charges, as means over directions and each element's atoms, are 2.71 for Ba, −0.69 for Pd and −2.03 for Te."]}, "run_times": {"this_property": ["r²SCAN+rVV10 finite-difference Γ-point phonons with their ground state (6 atoms, 256 k-points): 40 s on 16 vCPUs (Intel Xeon).", "r²SCAN DFPT permittivity and Born charges with their ground state (6 atoms, 256 k-points, further k-points of its own for the field's response): 31 s on 16 vCPUs (AMD EPYC).", "Together these used 19 vCPU-minutes."]}}